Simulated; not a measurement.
{"formula": "NiRuSb6", "space_group": "C2/m", "property": "plasma frequency and Fermi velocity", "method": {"name": "r²SCAN", "program": "The DFT code and BoltzTraP2 26.3.1", "known_error": "In our tests on 28 metals, its plasma frequencies missed the measured ones by 13% in the median and were mostly too high, most of all in the magnets Fe and FeSn, at 1.7 and 2.6 times the measured."}, "caution": "Some of these results are doubtful; see the notes after them.", "structure": {"cell": {"a": 12.962, "b": 9.25, "c": 9.218, "beta": 134.66}, "sites": [["Ni", "4e", 0.25, 0.25, 0], ["Ru", "4f", 0.25, 0.25, 0.5], ["Sb", "4i", 0.1551, 0, 0.3208], ["Sb", "4i", 0.1571, 0, 0.9971], ["Sb", "8j", 0.0026, 0.338, 0.6589], ["Sb", "8j", 0.1626, 0.3439, 0.1612]], "relaxed_in": "r²SCAN", "starting_structure": "a calculated one from the Materials Project"}, "values": {"plasma_frequency_eV": null, "rms_fermi_velocity_1e5_m_per_s": null, "resistivity_times_mean_free_path_1e-16_ohm_m2": null}, "ground_state": {"method": "r²SCAN", "program": "dft", "energy_above_hull_meV_per_atom": 0, "magnetic_order": "none"}, "notes_on_the_results": {"notes": ["BoltzTraP2 interpolated the bands from 8222 irreducible k-points. The sums over the Fermi surface are at 300 K, without spin–orbit coupling. The plasma frequency is Drude's, unscreened. All electrons are taken to have one mean free path λ, which isn't calculated. Correlations that make electrons heavier are left out. The figures below failed a check, so they are only a guide, and aren't given as values.", "The plasma frequency is 0.42 eV along b, 0.39 at 12° from a and 0.35 at 12° from the normal to the ab plane, with a root mean square of 0.39. The root-mean-square velocity is 3.22 × 10⁵ m/s. On their own k-mesh, these sums have 0.014 states per eV and atom at the Fermi level.", "The resistivity times λ is 966 × 10⁻¹⁶ Ω m² along b, 1100 at 11° from a and 1500 at 11° from the normal to the ab plane, with a harmonic mean of 1100. A product of over 999 isn't given as a value, since it is only rough, and the k-mesh's noise can make it far too low.", "With under 0.02 states per eV and atom at the Fermi level the sums are unsure, since the k-meshes may miss or misjudge such small pockets of carriers.", "The remaining notes are on the crystal's structure and ground state.", "The ground state's bands, in r²SCAN, touch or overlap only slightly, and that functional can close a real gap."]}, "run_times": {"this_property": ["r²SCAN single point with band energies, 20 runs (16 atoms, 108 k-points): from 19 s (bands at 57 k-points) to 2.4 min (bands at 1,028 k-points) on 16 vCPUs, summing to 26 min.", "BoltzTraP2, band interpolation and Boltzmann transport, 5 runs (16 atoms): from 2 s (4 bands, 57 irreducible k-points) to 51 s (5 bands, 2,858 irreducible k-points) on 4 vCPUs (AMD EPYC), summing to 64 s.", "BoltzTraP2, band interpolation and Boltzmann transport (16 atoms, 5 bands, 8,222 irreducible k-points): 2.5 min on 32 vCPUs (AMD EPYC).", "Together these used 8.4 vCPU-hours."]}}